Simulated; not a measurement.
{"material": "amorphous SiO₂/largely crystalline HfO₂ with an oxide layer of 75% Tb and 25% Mg", "family": "dipole layers between amorphous silica and largely crystalline hafnia", "design": {"dopant": "Tb", "codopant": "Mg", "share": 25}, "added_cations_1e14_per_cm2": {"Mg": 1.81, "Tb": 5.44}, "method": "Learned potentials made this structure. NEP89 quenched the two films, and PET-MAD relaxed them, and then, with every mass set to 25 u, melted the middle of the stack at 5000 K, held it at 3200 K for 4.5 ps, cooled it to 1400 K in 9 ps and then to 100 K, and relaxed it. r²SCAN in our DFT code at 500 eV (PAW, Γ point, dipole correction) then relaxed it for up to 12 steps, towards 0.12 eV/Å. Atoms tagged 0 stayed where the potentials put them, and those tagged 2 moved as one body. The undoped stacks' and crystalline oxides' values were calculated beforehand in our DFT code, with the same PAW files. A threshold shift is the vacuum step of a blank, which is the same stack with a layer of HfO₂, less this stack's. The learned potential is poor for open 4f shells, so it melted Y in place of Tb, and only the DFT relaxation tells the two apart. There Tb is trivalent, with its 4f electrons held in the core, so their levels are left out of the gap.", "check_against_measurements": "This method missed its check: for six elements, differences between mean shifts were 0.32 V off, where 0.25 was allowed and predicting no change gives 0.44. That supports a large change's direction, and not its size. The other quantities are unchecked. No measured shift was compared for Tb.", "limits": "There is no silicon channel, gate metal or fixed charge, and the layer was put at the interface by hand. The potentials have no explicit long-range electrostatics. PET-MAD's energies favour large dipoles more than r²SCAN's do, so it probably exaggerates differences between layers. The slab's free faces can set its gap. The melt's height is fixed by an assumed volume for each oxide, which the added thickness mostly repeats.", "note": "This is one small glass. Its step scatters from glass to glass by 0.6 to 1.2 V, depending on the layer, so only the mean of many is a prediction. A state's shares are as our DFT code divides it among the atoms, and another division would give other shares.", "caution": "Some of these results are doubtful; see the notes after them.", "zero_of_the_shifts": "The blank only adds HfO₂ to HfO₂, which should shift nothing, yet its vacuum step lies 0.26 ± 0.05 V from that of the stack with no layer, for an unknown cause. So the zero of these shifts is unsure by about that much, and those from the blank were mostly more negative than the measured ones.", "threshold_shift_of_all_cells_V": {"mean": -0.389, "standard_error": 0.071, "cells": 128, "mean_from_the_stack_with_no_layer": -0.124}, "r2SCAN": {"vacuum_step_hafnia_less_silica_eV": -0.613, "slab_gap_eV": 4.101, "highest_filled_state_shares": {"O": 0.94, "Si": 0.0, "Hf": 0.05, "Tb": 0.0, "Mg": 0.01}, "lowest_empty_state_shares": {"O": 0.42, "Si": 0.01, "Hf": 0.56, "Tb": 0.02, "Mg": 0.0}, "threshold_shift_V": -0.653, "largest_force_left_eV_per_angstrom": 0.091, "dopants": {"Mg": {"effective_coordination_number": 4.69, "oxygen_bond_angstrom": 2.058, "share_of_its_oxygens_on_Si": 0.5, "share_of_its_oxygens_on_Hf": 0.6}, "Tb": {"effective_coordination_number": 5.63, "oxygen_bond_angstrom": 2.285, "share_of_its_oxygens_on_Si": 0.56, "share_of_its_oxygens_on_Hf": 0.52}}, "Si_O_Si_bridges": 40, "oxygens_on_one_Si": 16, "O_O_bonds": 0}, "structure_from_the_learned_potentials": {"cell_angstrom": [10.5, 10.5, 29.0], "elements": "O O Si O O O O O O Si Si O Si Si Si O O O Si O O O Si O O O Si Si O O Si O O O Si O Si O O Si O O O O O Si O Si O Si Si O O Si Si Si O O O O O Si O O O O Si Si O O O O Hf O O Hf Hf O O Hf O O O Hf O O O O O O O O O Hf O O O Hf Hf O O Hf O Hf O O Hf O Hf O Hf O O O Hf O Hf Hf O O O O O Hf Hf O Hf Hf Hf Hf O O O O O O Hf O O O O Hf O O O O Tb O Mg O O Mg O Tb Tb O Tb O O Tb O Tb O", "tags": "0111101110000010111110111110000101101110001000100110001101101110110101012112212111112221121122221122211112222121211112222211211211111122112222221111111111111111111", "positions_angstrom": [[4.499, 5.243, 8.08], [1.862, 2.392, 9.871], [2.01, 6.127, 11.198], [7.509, 4.113, 14.858], [1.884, 7.751, 10.916], [5.368, 9.921, 7.91], [9.91, 5.147, 14.946], [9.995, 3.607, 12.426], [8.355, 4.733, 10.894], [0.792, 3.009, 8.731], [7.914, 2.068, 6.456], [8.447, 5.785, 8.59], [2.76, 0.124, 5.716], [0.438, 2.083, 5.946], [7.726, 5.97, 10.053], [2.792, 8.955, 5.302], [1.67, 1.96, 12.64], [8.516, 8.806, 13.24], [7.781, 7.566, 12.46], [8.195, 7.296, 10.896], [2.408, 0.512, 14.854], [0.823, 3.657, 5.561], [5.103, 8.655, 13.278], [3.91, 1.609, 11.362], [0.08, 10.39, 13.734], [6.029, 1.146, 9.898], [2.319, 1.511, 11.177], [3.788, 9.513, 8.103], [1.086, 4.467, 8.012], [6.609, 2.054, 5.451], [2.963, 7.455, 6.133], [6.104, 5.936, 10.007], [4.731, 3.863, 5.826], [5.006, 3.591, 10.114], [4.724, 5.11, 9.676], [4.02, 1.155, 5.297], [3.252, 5.073, 16.203], [8.028, 6.187, 13.281], [9.25, 9.389, 15.899], [8.201, 5.135, 7.133], [9.337, 1.757, 5.703], [6.716, 5.608, 6.564], [0.619, 5.365, 10.731], [8.079, 3.522, 7.16], [2.84, 0.066, 7.335], [6.01, 0.874, 8.326], [2.13, 5.877, 12.78], [5.057, 2.26, 5.984], [9.622, 5.495, 6.362], [9.916, 4.258, 10.947], [5.356, 2.232, 10.928], [3.342, 8.028, 7.61], [1.396, 0.926, 5.256], [5.08, 5.308, 6.551], [2.787, 9.093, 11.016], [8.306, 5.519, 14.765], [7.493, 1.018, 7.647], [1.868, 10.434, 11.152], [4.618, 7.656, 14.456], [1.676, 6.366, 6.15], [3.365, 5.642, 10.404], [9.715, 9.111, 14.31], [9.998, 3.216, 9.683], [4.261, 6.503, 5.753], [3.668, 9.4, 9.715], [6.21, 7.949, 12.35], [0.707, 5.04, 6.5], [1.198, 1.076, 13.986], [0.707, 1.94, 7.528], [4.819, 5.051, 15.878], [5.08, 1.998, 7.597], [6.352, 2.456, 12.138], [9.007, 4.742, 22.205], [1.745, 8.362, 16.46], [7.366, 10.416, 17.933], [3.755, 2.155, 23.311], [7.255, 2.156, 23.313], [5.542, 10.356, 19.947], [5.504, 6.104, 23.686], [2.078, 9.086, 18.298], [1.832, 10.21, 20.089], [3.765, 2.821, 18.003], [7.476, 4.77, 18.093], [6.455, 0.081, 15.561], [0.251, 8.878, 21.929], [9.008, 3.299, 23.735], [3.755, 8.877, 21.926], [0.24, 5.127, 17.986], [3.675, 8.896, 12.407], [3.759, 6.156, 21.727], [5.33, 1.568, 16.076], [8.083, 2.345, 17.544], [7.249, 8.876, 21.928], [9.0, 9.99, 22.212], [7.253, 6.157, 21.727], [9.0, 0.856, 23.685], [1.939, 4.914, 20.048], [9.036, 9.225, 18.195], [5.503, 9.994, 22.215], [7.26, 3.627, 21.919], [2.004, 3.297, 23.729], [0.379, 1.147, 19.661], [5.802, 2.302, 19.252], [2.001, 3.718, 18.36], [0.306, 2.57, 17.952], [0.255, 6.158, 21.726], [5.508, 4.744, 22.204], [5.504, 0.859, 23.692], [0.252, 7.401, 23.316], [9.084, 10.213, 19.996], [3.754, 7.402, 23.315], [2.066, 7.489, 19.739], [8.999, 8.545, 23.74], [5.358, 4.976, 20.092], [9.145, 3.803, 18.54], [0.195, 10.489, 17.947], [6.978, 6.102, 19.579], [0.253, 2.154, 23.309], [2.003, 6.102, 23.682], [3.757, 3.626, 21.917], [2.003, 0.855, 23.682], [0.251, 0.907, 21.726], [5.54, 7.599, 20.257], [7.364, 1.193, 19.569], [7.25, 7.401, 23.316], [9.051, 5.251, 20.069], [0.464, 6.316, 19.694], [2.003, 9.989, 22.21], [5.843, 8.769, 18.547], [3.965, 6.529, 19.534], [10.43, 7.78, 18.36], [8.031, 1.121, 14.828], [2.079, 2.282, 19.832], [6.009, 8.864, 16.494], [3.761, 0.907, 21.728], [2.003, 8.544, 23.738], [3.935, 1.334, 19.49], [3.247, 0.292, 17.92], [7.251, 0.907, 21.729], [0.255, 3.627, 21.915], [5.5, 8.548, 23.744], [2.007, 4.741, 22.204], [9.004, 6.104, 23.684], [5.506, 3.301, 23.73], [7.982, 6.628, 15.876], [0.329, 2.231, 14.765], [9.637, 1.299, 16.331], [2.471, 3.611, 15.991], [3.363, 1.524, 16.301], [3.892, 8.327, 18.392], [7.769, 7.898, 18.911], [5.877, 6.897, 16.052], [2.164, 5.978, 15.37], [5.947, 3.433, 17.185], [1.135, 4.262, 14.01], [0.189, 7.831, 14.306], [0.074, 6.816, 16.317], [9.074, 2.357, 19.966], [5.632, 10.054, 13.854], [8.046, 2.716, 13.323], [5.64, 6.632, 18.036], [2.428, 7.983, 14.423], [3.066, 5.467, 17.795]]}, "structure_after_r2SCAN": {"cell_angstrom": [10.5, 10.5, 29.0], "elements": "O O Si O O O O O O Si Si O Si Si Si O O O Si O O O Si O O O Si Si O O Si O O O Si O Si O O Si O O O O O Si O Si O Si Si O O Si Si Si O O O O O Si O O O O Si Si O O O O Hf O O Hf Hf O O Hf O O O Hf O O O O O O O O O Hf O O O Hf Hf O O Hf O Hf O O Hf O Hf O Hf O O O Hf O Hf Hf O O O O O Hf Hf O Hf Hf Hf Hf O O O O O O Hf O O O O Hf O O O O Tb O Mg O O Mg O Tb Tb O Tb O O Tb O Tb O", "tags": "0111101110000010111110111110000101101110001000100110001101101110110101012112212111112221121122221122211112222121211112222211211211111122112222221111111111111111111", "positions_angstrom": [[4.499, 5.243, 8.08], [1.888, 2.469, 9.827], [1.937, 6.241, 11.087], [7.276, 4.318, 14.742], [1.763, 7.84, 10.718], [5.368, 9.921, 7.91], [9.684, 5.331, 14.773], [9.973, 3.712, 12.337], [8.322, 4.803, 10.873], [0.792, 3.009, 8.731], [7.914, 2.068, 6.456], [8.447, 5.785, 8.59], [2.76, 0.124, 5.716], [0.438, 2.083, 5.946], [7.675, 6.02, 10.018], [2.792, 8.955, 5.302], [1.574, 2.068, 12.527], [8.32, 9.002, 13.055], [7.597, 7.746, 12.301], [8.092, 7.406, 10.776], [2.192, 0.67, 14.748], [0.823, 3.657, 5.561], [4.941, 8.806, 13.126], [3.85, 1.59, 11.339], [-0.119, 10.594, 13.537], [5.994, 1.178, 9.892], [2.264, 1.563, 11.126], [3.788, 9.513, 8.103], [1.086, 4.467, 8.012], [6.609, 2.054, 5.451], [2.963, 7.455, 6.133], [6.061, 5.936, 10.001], [4.731, 3.863, 5.826], [4.882, 3.608, 10.104], [4.669, 5.135, 9.676], [4.02, 1.155, 5.297], [3.05, 5.287, 16.035], [7.778, 6.376, 13.148], [9.098, 9.545, 15.701], [8.201, 5.135, 7.133], [9.337, 1.757, 5.703], [6.716, 5.608, 6.564], [0.573, 5.438, 10.613], [8.079, 3.522, 7.16], [2.84, 0.066, 7.335], [6.01, 0.874, 8.326], [2.016, 6.085, 12.678], [5.057, 2.26, 5.984], [9.622, 5.495, 6.362], [9.887, 4.33, 10.86], [5.274, 2.252, 10.903], [3.342, 8.028, 7.61], [1.396, 0.926, 5.256], [5.08, 5.308, 6.551], [2.643, 9.18, 10.906], [8.083, 5.717, 14.629], [7.493, 1.018, 7.647], [1.736, 10.519, 11.015], [4.477, 7.803, 14.299], [1.676, 6.366, 6.15], [3.32, 5.73, 10.364], [9.535, 9.303, 14.107], [9.974, 3.233, 9.648], [4.261, 6.503, 5.753], [3.642, 9.467, 9.697], [6.033, 8.143, 12.146], [0.707, 5.04, 6.5], [1.012, 1.244, 13.856], [0.707, 1.94, 7.528], [4.603, 5.273, 15.682], [5.08, 1.998, 7.597], [6.245, 2.536, 12.113], [8.777, 5.0, 21.992], [1.516, 8.582, 16.275], [7.169, 10.673, 17.68], [3.525, 2.414, 23.097], [7.025, 2.414, 23.099], [5.329, 10.61, 19.728], [5.274, 6.363, 23.472], [1.855, 9.319, 18.106], [1.607, 10.458, 19.885], [3.558, 3.056, 17.822], [7.272, 5.019, 17.891], [6.234, 0.302, 15.378], [0.021, 9.137, 21.716], [8.778, 3.558, 23.521], [3.525, 9.136, 21.713], [0.038, 5.364, 17.784], [3.485, 9.008, 12.306], [3.529, 6.414, 21.514], [5.112, 1.78, 15.897], [7.869, 2.585, 17.363], [7.019, 9.135, 21.714], [8.77, 10.249, 21.999], [7.023, 6.416, 21.514], [8.771, 1.114, 23.472], [1.721, 5.164, 19.847], [8.8, 9.454, 18.009], [5.273, 10.253, 22.002], [7.03, 3.886, 21.706], [1.774, 3.556, 23.515], [0.161, 1.391, 19.465], [5.594, 2.558, 19.07], [1.788, 3.943, 18.182], [0.095, 2.8, 17.77], [0.026, 6.417, 21.512], [5.278, 5.002, 21.99], [5.274, 1.118, 23.478], [0.022, 7.66, 23.102], [8.842, 10.465, 19.786], [3.524, 7.66, 23.102], [1.845, 7.735, 19.528], [8.769, 8.804, 23.526], [5.137, 5.225, 19.882], [8.931, 4.054, 18.339], [-0.016, 10.705, 17.769], [6.757, 6.349, 19.368], [0.024, 2.413, 23.096], [1.773, 6.361, 23.468], [3.528, 3.885, 21.704], [1.773, 1.114, 23.469], [0.021, 1.166, 21.513], [5.303, 7.853, 20.043], [7.154, 1.45, 19.345], [7.02, 7.66, 23.103], [8.836, 5.497, 19.86], [0.248, 6.556, 19.49], [1.773, 10.248, 21.997], [5.599, 9.016, 18.341], [3.742, 6.772, 19.331], [10.187, 8.019, 18.192], [7.838, 1.296, 14.671], [1.86, 2.525, 19.65], [5.804, 9.083, 16.295], [3.531, 1.166, 21.515], [1.773, 8.803, 23.525], [3.726, 1.581, 19.302], [3.038, 0.528, 17.746], [7.021, 1.166, 21.516], [0.026, 3.886, 21.702], [5.27, 8.807, 23.531], [1.777, 5.0, 21.99], [8.774, 6.363, 23.47], [5.276, 3.56, 23.517], [7.796, 6.852, 15.721], [0.146, 2.41, 14.618], [9.434, 1.486, 16.184], [2.278, 3.82, 15.817], [3.157, 1.745, 16.134], [3.665, 8.547, 18.151], [7.526, 8.149, 18.716], [5.679, 7.109, 15.873], [1.932, 6.188, 15.243], [5.74, 3.675, 16.984], [0.978, 4.464, 13.911], [-0.0, 8.016, 14.065], [-0.18, 7.07, 16.132], [8.85, 2.618, 19.772], [5.431, 10.225, 13.676], [7.963, 2.925, 13.219], [5.425, 6.863, 17.836], [2.248, 8.143, 14.254], [2.873, 5.677, 17.619]]}, "notes_on_the_results": {"known_limit": "Where our DFT code holds a lanthanide's 4f shell in the core, it uses pslibrary's PAW files with an added f projector. That projector was set by agreement with VASP, so a repeat in VASP isn't wholly independent. "}, "run_times": ["melt and quench of 2 cells with the learned potential PET-MAD, 64 runs (163 atoms): 2,876 to 5,284 s each on 4 vCPUs (AMD EPYC, Intel Xeon).", "r²SCAN relaxation in our DFT code, 128 runs (163 atoms): 132 to 1,214 s each on 16 vCPUs (AMD EPYC, Intel Xeon).", "HSE06 single point in our DFT code, 4 runs (163 atoms): 536 to 1,090 s each on 16 vCPUs (AMD EPYC, Intel Xeon)."]}